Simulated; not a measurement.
{"formula": "Cu3Ta7O19", "space_group": "P6_3/m", "property": "point defect", "of": {"defect": "O vacancy", "site": ["O", "4e", 0, 0, 0.1623]}, "method": {"name": "HSE06 supercell at one k-point, with the atoms held where r²SCAN left them after a search in PBEsol, and corrected for its size", "program": "VASP 6.6.1, with our DFT code for the band gap and the permittivities, and pydefect 0.10.1 for the correction", "known_error": "Seven anion vacancies' levels were 0.5 eV from measured ones on average."}, "notes": ["In such a compound of Ta, HSE06's gap may be too wide as well as too narrow, and the levels' depths err with it.", "The remaining notes are on the crystal's structure and ground state.", "r²SCAN binds monovalent Cu in oxides too weakly against divalent Cu and the metal, by about 0.1 eV for each Cu atom in our test against measurement. So it makes Cu₂O unstable against CuO and Cu, though the real one is stable.", "r²SCAN puts Cu's and Ag's filled d levels too high, so such a compound's gap is typically 0.8 to 1.5 eV too narrow, and can close."], "caution": "Some of these results are doubtful; see the notes after them.", "values": {"host_band_gap_eV": 2.42, "stable_charges": [2, 1, 0], "further_charges_may_be_stable": true, "transition_levels": [{"charges": "+2/+1", "above_valence_band_eV": 1.5, "below_conduction_band_eV": 0.92}, {"charges": "+1/0", "above_valence_band_eV": 1.79, "below_conduction_band_eV": 0.62}]}, "structure": {"cell": {"a": 6.229, "c": 20.213}, "sites": [["Cu", "6g", 0.5, 0, 0], ["Ta", "2b", 0, 0, 0], ["Ta", "12i", 0.0295, 0.3354, 0.1566], ["O", "4e", 0, 0, 0.1623], ["O", "4f", "1/3", "2/3", 0.1376], ["O", "6h", 0.0749, 0.362, 0.25], ["O", "12i", 0.029, 0.2773, 0.0563], ["O", "12i", 0.0855, 0.4196, 0.6543]], "relaxed_in": "r²SCAN", "starting_structure": "a calculated one from the Materials Project"}, "ground_state": {"method": "r²SCAN", "program": "our DFT code", "energy_above_hull_meV_per_atom": 20, "magnetic_order": "none"}, "notes_on_the_results": {"notes": ["Charges from +2 to 0 were calculated, in a supercell of 174 atoms whose images lie 10.8 Å apart. There, at one mean-value k-point, away from Γ, VASP relaxed eight defect structures with PBEsol, and then, with r²SCAN, the best at each charge that the defect held. A relaxation stops, often at its first step in the second functional, once it is predicted to gain under 4 meV more in the first or 8 meV in the second, and that gain is counted. One that runs out of steps may have up to 50 meV left. The size correction (after Kumagai and Oba) uses a static permittivity taken as 34 to 97 by axis. In our DFT code's perturbation theory with r²SCAN a polar vibration is too near zero in frequency to fix the permittivity, and that vibration is taken as real and very soft. Of three sites it is on the one that is lowest at a charge of +2, by 0.17 and 0.20 eV in PBEsol. Its other charges were started only there, and on another site its levels may differ. Of the five sites that O has, only three were calculated.", "VASP then ran HSE06 on three of the defect's structures and on the perfect cell, with the atoms held. Those are the states that were stable in r²SCAN or might become so, and the hybrid hasn't tested any other charge. The valence-band top is the perfect cell's highest level, moved by r²SCAN's step from its k-point to the true top, and the gap of 2.4 eV is HSE06's by our DFT code. These values leave out spin–orbit coupling, which narrows the ground state's gap by 0.04 eV.", "As the Fermi level rises through the gap, the defect's charge goes from +2 to +1, then 0. (+2/+1) lies 1.50 eV above the valence-band top and 0.92 eV below the conduction-band bottom. (+1/0) lies 1.79 eV above the valence-band top and 0.62 eV below the conduction-band bottom. No negative state was found to be stable in the gap.", "Counting from the valence-band top, the study from r²SCAN's energies, in the same gap, has (+2/+1) at 1.50 eV; (+1/0) at 1.76 eV.", "At a charge of +2, its 3 nearest Ta (at first 2.01 Å away) move about 0.1 Å outwards, and its 3 nearest O (at first 2.40 Å away) move about 0.4 Å inwards. At a charge of +1, with one unpaired electron and 83% of the atoms' spin on three Ta, its 3 nearest Ta (at first 2.01 Å away) move by under 0.05 Å on average, and its 3 nearest O (at first 2.40 Å away) move about 0.25 Å inwards. At a charge of 0, its 3 nearest Ta (at first 2.01 Å away) move about 0.1 Å inwards, and its 3 nearest O (at first 2.40 Å away) move about 0.2 Å inwards.", "No run was made at a negative charge, since the search stops where PBEsol shows no level of the defect's own for more electrons, so such a state isn't ruled out."]}, "run_times": {"this_property": ["Our DFT code, r²SCAN single point (58 atoms, 32 k-points): 16 s on 16 vCPUs (AMD EPYC).", "Our DFT code, HSE06 single point (58 atoms, 16 k-points): 2.2 min on 16 vCPUs (AMD EPYC).", "Our DFT code, r²SCAN single point with band energies (58 atoms, 50 k-points, bands at 4 k-points): 15 s on 16 vCPUs (AMD EPYC).", "Our DFT code, r²SCAN DFPT Γ-point phonons, permittivity and Born charges with their ground state (58 atoms, 50 k-points, further k-points of its own for the field's response): 13 min on 16 vCPUs (AMD EPYC).", "Our DFT code, r²SCAN DFPT Γ-point phonons with their ground state (58 atoms, 147 k-points): 24 min on 16 vCPUs (AMD EPYC).", "pydefect, finite-size charge corrections, 10 runs: 3 to 4 s each on 4 vCPUs, summing to 32 s.", "Its runs, timed or not, include those on the perfect crystal, and the semilocal search for the defect's structures."]}}